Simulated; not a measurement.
{"formula": "BaIrF6", "space_group": "R-3", "property": "thermal expansion", "method": {"name": "the quasi-harmonic approximation to first order (Grüneisen's relation), by finite displacements in r²SCAN", "program": "The DFT code for the forces and stresses, with our own scripts for the phonons and their sums", "known_error": "In our test of r²SCAN on 31 insulators without moments, mostly simple and all bonded in three dimensions, which left out unsettled results, the mean coefficient near 300 K was typically 9% from the measured one, and nine in ten were within 20%."}, "notes": ["Wavevectors q are in the reciprocal axes of the conventional cell.", "The values leave out spin–orbit coupling.", "The remaining notes are on the crystal's structure and ground state.", "With spin–orbit coupling a gap in r²SCAN is usually too narrow, so it needn't be nearer the real one than the gap without.", "The magnetic orders were compared without spin–orbit coupling, which is strong on Ir, and can change which is lowest.", "r²SCAN can choose the wrong magnetic order, or give one to a crystal that really has none."], "caution": "Some of these results are doubtful; see the notes after them.", "values": {"mean_linear_expansion_at_300_K_1e-6_per_K": null}, "structure": {"cell": {"a": 7.387, "c": 7.267}, "sites": [["Ba", "3a", 0, 0, 0], ["Ir", "3b", 0, 0, 0.5], ["F", "18f", 0.068, 0.2318, 0.6664]], "relaxed_in": "r²SCAN", "starting_structure": "a measured one from the Crystallography Open Database"}, "ground_state": {"method": "r²SCAN", "program": "dft", "energy_above_hull_meV_per_atom": 0, "magnetic_order": "ferromagnetic", "kind_of_order_is_decided_in_this_method": false}, "notes_on_the_results": {"notes": ["The expansion isn't settled, since its wavevectors have to be checked by a finer set, which would probably take longer than a run is given here. The numbers that follow may be far off, and aren't counted as results. The phonons are frozen waves at 4 special wavevectors, in supercells of up to 32 atoms, with the crystal pulled and pushed by up to 0.8%. The wavevectors were chosen from the lattice alone, since none of the learned potentials could guide the choice.", "At 300 K the mean linear coefficient is 27.4 × 10⁻⁶/K: 33.6 across c and 15.1 along c. The mean coefficient is 20.7 at 100 K, 25.8 at 200 K, 28.1 at 400 K and 28.5 at 500 K. By 700 K its length along an axis has changed by over 1.7%, beyond which this first-order theory isn't trusted. At face value, and if the crystal stays solid, it gives 28.8 at 700 K, 29.0 at 1000 K, 29.1 at 1300 K and an average of 28.6 from 300 to 1000 K, which isn't counted as a result. The modes and the stiffness are kept as at 0 K, so above 300 K a real crystal's coefficient usually rises further than these do.", "At 300 K the coefficient is the mean Grüneisen parameter, 1.37, times the heat capacity, 2.43 J/(K cm³), over three times the bulk modulus, 40.5 GPa by Reuss's bound, all at the volume that zero-point motion gives at 0 K. The first two multiply to the thermal pressure coefficient, by which the pressure rises at fixed volume: 3.33 MPa/K. The full quasi-harmonic approximation, which lets the crystal soften as it swells, gives 35.5 × 10⁻⁶/K, which differs by over 15%, and so isn't counted as a result. In our test on alkali halides it was 30 to 60% above measurement in PBEsol, and 10 to 25% in r²SCAN, while the first-order value was within 10% in both. Here the full approximation takes each frequency as a straight line in the strain. In our test on seven cubic crystals, a fifth to a third of its rise over the first-order value came from that simplification.", "The lowest third of the modes, at 87 cm⁻¹ on average and with 41% of their kinetic energy on F, have a Grüneisen parameter of 2.45, and add 19.0 × 10⁻⁶/K to the mean coefficient. For the middle third (218 cm⁻¹, 93% on F) those are 0.90 and 6.4, and for the highest (492 cm⁻¹, 91% on F) 0.39 and 2.0. Each parameter may be off by 0.4 or more. No mode at these wavevectors has a negative Grüneisen parameter.", "If the cell were held, the thermal pressure would grow by 3.42 across c and 3.01 along c, in MPa/K. The compliances that turn that into strain, at the volume of 0 K, are S₁₁ + S₁₂ = 11.9, S₁₃ = −2.43 and S₃₃ = 10.6 per TPa.", "Zero-point motion changes the static crystal's volume by +0.94%, and warming to 300 K by a further +1.86%, which makes 14.71 Å³ per atom. That takes the bulk modulus from the static crystal's 43.0 GPa to 35.6. The heat capacity at 300 K is 21.1 J/(K·mol of atoms) at constant volume, and 21.8 at constant pressure.", "The calculated modes' frequencies follow, in cm⁻¹ at the volume of 0 K, with each one's Grüneisen parameter under an even pressure in brackets. At q = (1/4, 0, 1/4), which stands for 25.0% of the zone: 32 (2.31), 38 (2.53), 54 (1.67), 79 (3.10), 91 (2.55), 98 (4.53), 128 (3.04), 135 (1.22), 145 (2.69), 202 (0.77), 214 (0.82), 221 (0.42), 229 (0.47), 244 (0.94), 248 (0.57), 255 (0.84), 280 (0.63), 303 (0.54), 516 (0.29), 530 (0.27), 537 (0.34), 556 (0.32), 604 (0.27), 612 (0.26). At q = (3/4, −1/4, 1/4), which stands for 25.0% of the zone: 59 (2.21), 61 (2.36), 67 (1.49), 79 (1.99), 88 (3.05), 104 (3.06), 109 (2.30), 119 (2.48), 148 (2.52), 192 (0.76), 209 (0.77), 221 (0.84), 239 (0.68), 244 (0.68), 249 (0.62), 253 (0.86), 286 (0.67), 303 (0.50), 510 (0.31), 518 (0.26), 541 (0.32), 566 (0.27), 602 (0.28), 608 (0.27). At q = (1/2, 1/4, 1/4), which stands for 25.0% of the zone: 59 (3.05), 64 (1.90), 66 (1.53), 81 (1.81), 97 (2.73), 104 (2.23), 121 (1.95), 123 (2.52), 133 (3.04), 194 (0.57), 207 (0.85), 216 (0.77), 234 (0.71), 245 (0.88), 250 (0.57), 266 (0.66), 277 (0.74), 307 (0.46), 514 (0.25), 529 (0.27), 532 (0.38), 562 (0.27), 605 (0.29), 609 (0.29). At q = (1/4, 3/4, 1/4), which stands for 25.0% of the zone: 65 (1.44), 72 (2.93), 76 (1.75), 86 (2.56), 96 (2.99), 100 (2.72), 111 (2.05), 124 (2.55), 139 (1.60), 190 (0.72), 200 (0.69), 205 (1.05), 233 (0.78), 242 (0.84), 250 (0.56), 268 (0.67), 275 (0.61), 318 (0.55), 515 (0.35), 532 (0.32), 540 (0.19), 563 (0.35), 576 (0.28), 607 (0.29).", "In DFT the crystal has no imaginary mode at the wavevectors that were calculated for these numbers, at the volume that it has at rest. But in the learned potential PET-OMat, which relaxes the structure in place of DFT, the crystal doesn't keep its structure. None of the distortions that DFT tried, which a separate search in learned potentials chose and which were frozen in with nothing relaxed, lowers its energy by as much as 0.3 meV per atom. If it has a very soft mode after all, so few wavevectors miss what that adds. Left out are defects, melting and other changes of phase, and any anharmonicity beyond the modes' shift with strain. The spins are held in their order of 0 K at every temperature, so the change of volume as that order is lost, as in Invar, is left out too, as is their heat capacity. Heat's excitation of an ion's low-lying d or f levels isn't calculated, so where such levels are unequally filled the axes can be far off.", "A separate calculation of its harmonic spectrum, by frozen waves, found no imaginary mode at its own wavevectors.", "The remaining notes are on the crystal's structure and ground state.", "Learned potentials relaxed some other structures of this formula and put them higher, and DFT didn't calculate them, so one may still be lower.", "The magnetic order is undecided, since the lowest states are too close to rank with confidence.", "A distortion to a lower symmetry strains the crystal by up to 2.4% and shifts atoms by up to 0.02 Å, which is averaged out in the structure that is given.", "Without a U, the gap in r²SCAN of a compound with moments on an open d shell can be several times too narrow."]}, "run_times": {"this_property": ["The learned potential PET-OMat, relaxation (8 atoms): 9 s on 4 vCPUs (AMD EPYC).", "The learned potential PET-OMat, search for soft phonons and shears in small supercells, with nothing relaxed (8-atom unit cell, 21 irreducible q-points): 40 s on 4 vCPUs (AMD EPYC).", "The learned potential PET-MAD, search for soft phonons and shears in small supercells, with nothing relaxed (8-atom unit cell, 21 irreducible q-points): 67 s on 4 vCPUs (AMD EPYC).", "r²SCAN single point, 232 runs (spin-polarised): from 12 s (8 atoms, 540 k-points) to 6.1 min (32 atoms, 140 k-points) on 16 vCPUs, summing to 7.8 h.", "Together these used 125 vCPU-hours."]}}